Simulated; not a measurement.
{"formula": "RbIO3", "space_group": "Pmn2_1", "property": "relaxed structure and formation energy", "method": {"name": "r²SCAN", "program": "our DFT code", "known_error": "On oxides and halides in our tests, it missed measured formation enthalpies by 0.07 eV per atom and volumes by 1% on average. Its competing phases and elements may have used any of our builds. Put on one zero, their energies agreed within 0.13 meV per atom in nine of ten, but about one magnetic run in fifty ended in another state."}, "notes": ["A learned potential took the relaxation's first steps, and DFT finished it. No distortion of lower symmetry was looked for, except any that an order of spins or orbitals brings, so the crystal may be unstable against one.", "The values with spin–orbit coupling rest on a further run, with no atom moved. All the others leave it out. In our tests on six compounds, our DFT code and VASP differed by 0.01 eV per atom on average in the coupling's effect on the formation energy.", "The hull is built from a list of measured and predicted phases of these elements, in the same method. Most of those were relaxed by a learned potential and then loosely by DFT, which in a few left the potential's cell as it was.", "A label such as O1 counts that element's sites, in the structure's order.", "The formation energy is relative to bcc Rb, solid I₂ and O₂ molecules.", "The gap in r²SCAN is typically 20 to 30% too narrow, by our tests."], "structure": {"cell": {"a": 6.415, "b": 4.528, "c": 6.443}, "sites": [["Rb", "2a", 0, -0.0045, 0], ["I", "2a", 0, 0.4797, 0.4884], ["O", "2a", 0, 0.0815, 0.5233], ["O", "4b", 0.2164, 0.5124, 0.308]], "relaxed_in": "r²SCAN", "before_relaxation": {"source": "a calculated one from the Alexandria database", "space_group": "Pmn2_1", "cell": {"a": 6.483, "b": 4.594, "c": 6.625}, "sites": [["Rb", "2a", 0, 0.0001, 0], ["I", "2a", 0, 0.4723, 0.4912], ["O", "2a", 0, 0.0769, 0.5341], ["O", "4b", 0.2178, 0.5015, 0.3151]]}}, "values": {"formation_energy_eV_per_atom": -1.004, "energy_above_hull_meV_per_atom": 0, "cohesive_energy_eV_per_atom": 3.11, "band_gap_eV": 3.11, "gap_is_direct": true, "least_direct_gap_eV": 3.11, "density_g_per_cm3": 4.62, "volume_Å3_per_atom": 18.71, "magnetic_order": "none", "formation_energy_with_spin_orbit_eV_per_atom": -0.992, "band_gap_with_spin_orbit_eV": 3.02, "least_direct_gap_with_spin_orbit_eV": 3.02, "dimensions_of_bonding": 3, "is_polar": true, "nearest_neighbours_Å": {"I–O": 1.82, "Rb–O": 3.1}, "neighbours": {"Rb": "12 O at 3.10 to 3.39 Å [RbO₁₂ cuboctahedron]", "I": "3 O at 1.82 Å [IO₃ trigonal pyramid]", "O1": "1 I at 1.82 Å and 4 Rb (1 at 3.10, 2 at 3.23 and 1 at 3.39 Å)", "O2": "1 I at 1.82 Å and 4 Rb at 3.13 to 3.37 Å"}, "lowest_mixture_of_other_formulas": [{"formula": "Rb4I2O9", "space_group": "P6_3/mmc", "share_of_atoms": 0.529, "formation_energy_eV_per_atom": -1.1, "structure_is_by_analogy": true}, {"formula": "RbI3O8", "space_group": "P-4", "share_of_atoms": 0.423, "formation_energy_eV_per_atom": -0.536, "structure_is_by_analogy": true}, {"formula": "RbI", "space_group": "Fm-3m", "share_of_atoms": 0.047, "formation_energy_eV_per_atom": -1.728, "structure_is_from": "the Materials Project"}], "energy_above_that_mixture_meV_per_atom": -114}, "measured": ["Measured on RbIO3 (R3m): band gap 4.0 eV (powder).", "Measured on RbIO3 (perovskite type): density 4.68 g/cm³ (X-ray cell volume).", "Measured on RbIO3 (R3m): density 4.56 g/cm³.", "Measured on RbIO3 (R3m): optical gap 4.0 eV (at an unstated temperature).", "Measured on RbIO3 (Pm-3m): volume 18.47 Å³/atom (diffraction)."], "notes_on_the_results": {"notes": ["Another structure of this formula, one from the Materials Project in space group R3m, lies 1 meV per atom below the crystal, which counts as a tie, and has nearly the same volume.", "The relaxed crystal is itself among the listed phases, one built by analogy with a form of CsIO₃.", "No moments survive from a start with parallel spins.", "The band gap is direct, at the zone-boundary point k = (0, 0.5, 0). Here k is in the reciprocal axes of the conventional cell."]}, "run_times": {"relaxation_and_ground_state": ["The learned potential PET-MAD, first guess at the structure, which DFT may not use (10 atoms): 13 s on 4 vCPUs (AMD EPYC).", "Our DFT code, r²SCAN single point, 3 runs (10 atoms): from 10 s (45 k-points) to 30 s (200 k-points) on 4 vCPUs (Intel Xeon), summing to 70 s.", "Our DFT code, r²SCAN relaxation (10 atoms, 48 k-points, 6 steps): 19 s on 4 vCPUs (Intel Xeon).", "Our DFT code, r²SCAN single point with band energies, 2 runs (10 atoms, 48 k-points): 19 s (bands at 13 k-points) and 30 s (bands at 87 k-points) on 4 vCPUs (Intel Xeon).", "Our DFT code, r²SCAN+SOC single point with band energies (10 atoms, 45 k-points, bands at 12 k-points): 9 s on 16 vCPUs (Intel Xeon).", "Together these used 12 vCPU-minutes."]}}